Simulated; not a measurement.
{"formula": "Sc4In2O9", "space_group": "P-3c1", "property": "Seebeck coefficient against doping and temperature", "of": {"carriers": "electrons"}, "method": {"name": "Boltzmann equation at a constant relaxation time, on HSE06's bands with spin–orbit coupling, as our own script fitted them to its levels and r²SCAN's", "program": "The DFT code and BoltzTraP2 26.3.1", "known_error": "In our only tests with gaps over 1 eV in r²SCAN, on three oxides and TiCoSb, whose gaps reach 2.2 eV, it fell short of all 14 measured coefficients, typically by a third."}, "notes": ["BoltzTraP2 interpolated the bands from 66 k-points that symmetry leaves distinct, and misses further points near the edges by about 5 meV.", "Each mass is that of one parabolic band with as many electrons and the same conductivity or Seebeck coefficient.", "The values without an axis are for grains of all orientations side by side.", "While one sign of carrier conducts, the coefficient depends on how the relaxation time changes with energy, and not on its length. The second set of values has scattering in proportion to the density of states, which in doped crystals missed measurements by more, nearly always falling short, and sometimes had the wrong sign.", "The highest power factor is sought among the dopings of 10¹⁷ to 10²¹ per cm³ that give the coefficient the carriers' own sign, and leave the Fermi level within 0.5 eV of the gap.", "Doping only moves the Fermi level in the static crystal's bands, which is crude at 10²¹ per cm³. Phonon drag and polarons are left out, and whether the crystal can be so doped or so heated isn't calculated.", "The remaining notes are on the crystal's structure and ground state.", "The gap in r²SCAN is typically 20 to 30% too narrow, by our tests."], "caution": "Some of these results are doubtful; see the notes after them.", "structure": {"cell": {"a": 5.382, "c": 14.412}, "sites": [["Sc", "4d", "1/3", "2/3", 0.022], ["Sc", "4d", "1/3", "2/3", 0.3116], ["In", "4c", 0, 0, 0.1426], ["O", "6f", 0.3069, 0, 0.25], ["O", "12g", 0.0339, 0.3764, 0.9177]], "relaxed_in": "r²SCAN", "starting_structure": "a calculated one from the Alexandria database"}, "values": {"net_doping_per_cm3": [1e+18, 1e+19, 1e+20, 1e+21], "seebeck_coefficient_microvolt_per_K": {"300 K": [-400, -210, -70, null], "600 K": [-494, -298, -127, -44], "900 K": [-552, -355, -173, -68]}, "seebeck_coefficient_with_scattering_by_density_of_states_microvolt_per_K": {"300 K": [-349, -164, -41, null], "600 K": [-439, -245, -83, 40], "900 K": [-492, -296, -117, 24]}, "seebeck_coefficient_by_axis_microvolt_per_K": {"a": {"300 K": [-400, -210, -68, null], "600 K": [-491, -296, -122, -16], "900 K": [-544, -348, -163, -35]}, "c": {"300 K": [-400, -209, -74, null], "600 K": [-498, -303, -137, -76], "900 K": [-565, -369, -190, -106]}}, "conductivity_over_relaxation_time_1e18_per_ohm_m_s": {"300 K": [0.056, 0.55, 5.0, null], "600 K": [0.053, 0.52, 4.9, 25], "900 K": [0.048, 0.48, 4.4, 23]}, "conductivity_over_relaxation_time_by_axis_1e18_per_ohm_m_s": {"a": {"300 K": [0.056, 0.56, 5.1, null], "600 K": [0.053, 0.52, 4.8, 20], "900 K": [0.047, 0.47, 4.3, 18]}, "c": {"300 K": [0.055, 0.55, 4.9, null], "600 K": [0.052, 0.52, 5.0, 35], "900 K": [0.05, 0.49, 4.8, 32]}}, "fermi_level_above_the_conduction_band_bottom_eV": {"300 K": [-0.06, 0.01, 0.15, null], "600 K": [-0.17, -0.04, 0.13, 0.47], "900 K": [-0.31, -0.12, 0.1, 0.42]}, "conductivity_mass_in_electron_masses": {"300 K": [0.5, 0.51, 0.56, null], "600 K": [0.54, 0.54, 0.57, 1.1], "900 K": [0.59, 0.59, 0.64, 1.2]}, "seebeck_mass_in_electron_masses": {"300 K": [0.48, 0.48, 0.52, null], "600 K": [0.5, 0.5, 0.52, 0.73], "900 K": [0.52, 0.52, 0.54, 0.78]}, "highest_power_factor_over_relaxation_time_1e10_W_per_m_K2_s": {"300 K": 2.8, "600 K": 7.9, "900 K": 14}, "doping_at_that_power_factor_per_cm3": {"300 K": 3e+19, "600 K": 9e+19, "900 K": 1e+20}, "seebeck_coefficient_at_that_power_factor_microvolt_per_K": {"300 K": -130, "600 K": -132, "900 K": -147}, "gap_of_these_bands_eV": 5.42}, "ground_state": {"method": "r²SCAN", "program": "dft", "energy_above_hull_meV_per_atom": 45, "magnetic_order": "none"}, "notes_on_the_results": {"notes": ["The bands are r²SCAN's, corrected by a fit to HSE06's own levels at 33 k-points. Near the edges the fit misses a point that is left out of it by about 3 meV, on average.", "The bands have a gap of 5.42 eV, against a gap of 4.44 eV in r²SCAN with spin–orbit coupling.", "Within 0.3 eV of their bottom, the conduction bands have minima at Γ (one valley).", "A null Seebeck coefficient at one doping is where the Fermi level would lie over 0.5 eV beyond the gap, which wasn't calculated."]}, "run_times": {"this_property": ["r²SCAN+SOC single point with band energies, 6 runs (30 atoms, 36 k-points): from 23 s (bands at 3 k-points) to 87 s (bands at 48 k-points) on 16 vCPUs (Intel Xeon), summing to 3.8 min.", "Gaussian-process model of a hybrid's correction to the bands, 3 runs: 1 to 2 s each on 4 vCPUs (AMD EPYC), summing to 4 s.", "HSE06+SOC single point with band energies, 4 runs (30 atoms, 9 k-points, light settings): from 99 s (bands at 6 k-points) to 7.6 min (bands at 9 k-points) on 32 vCPUs (Intel Xeon), summing to 16 min.", "BoltzTraP2, band interpolation and Boltzmann transport (30 atoms, 27 bands, 66 irreducible k-points): 5 s on 4 vCPUs (AMD EPYC).", "BoltzTraP2, band interpolation and search for valleys (30 atoms, 27 bands, 66 irreducible k-points): 2 s on 4 vCPUs (AMD EPYC).", "Together these used 9.5 vCPU-hours."]}}